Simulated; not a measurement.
{"material": "amorphous Al₀.₈Er₀.₂O₁.₅ on SiGe₃", "family": "amorphous insulators on silicon, germanium and other cubic channels", "design": {"channel": "SiGe3", "host": "Al", "guest": "Er", "share": 0.2, "nitrogen": 0}, "what": "one cell of amorphous Al₀.₈Er₀.₂O₁.₅", "formula": "Al37Er9O69", "method": "Quenched from the melt with the learned potential PET-MAD, which also gave the vibrations, and relaxed with its cell in r²SCAN (our DFT code). The gap with vibrations is from one snapshot, so its difference from the gap at rest is noisy. A gap is at Γ. It passes over one filled level for every 20 anions, and up to as many empty ones that are spread over fewer than ten atoms. Our DFT code is version 0.2.0, and VASP is version 6.6.1, in our patched build r10. PET-MAD gives forces in two ways, as the gradient of its energy and by a quicker direct prediction, which needn't agree with it. This cell was quenched with the gradient, and the glasses in the method's own check against measurements with the direct forces. The optical permittivity is from r²SCAN in VASP.", "check_against_measurements": {"summary": "This method failed its check, against internal photoemission from one group on 12 channels and photoemission from seven groups on silicon. Between channels, a change in the insulator's conduction edge over the channel's valence edge was 0.68 eV off (root mean square), where 0.5 was allowed and predicting no change gives 0.70. A change of insulator was 0.69 eV off for electrons, against 0.64, and 0.87 for holes, against 0.92. Without silica, both were about twice as far off as predicting no change. Against internal photoemission, the conduction edges of insulators other than silica lay 0.5 eV too low on silicon, on average, and 0.5 eV too high on germanium. Barriers for holes were 0.7 eV too high on average, and Al₂O₃'s and HfO₂'s on silicon 0.9 to 2.3 eV too high. Nine of the alloy channels weren't compared, SiGe among them. The channel's gap, which the barrier for electrons subtracts, is unchecked, as are the density, the permittivity and the bonds.", "properties": {}}, "known_limit": "Where our DFT code holds a lanthanide's 4f shell in the core, it uses pslibrary's PAW files with an added f projector. That projector was set by agreement with VASP, so a repeat in VASP isn't wholly independent.", "caveats": ["The learned potential treated Er as Y. DFT has Er with its 4f shell in the core, so the edges leave out any 4f levels.", "By our own rule, a cell is partly crystallised if its cations' strongest Bragg peak is over half a perfect crystal's. Glassy ones have 0.15 to 0.4 of it, and some lie between.", "The hybrid's gaps of these glasses can miss those of real films by about 2 eV either way. Silica's is 9.9 eV against a measured 8.9 (Afanas'ev and Stesmans, 2000)."], "quench_ps": 14.1, "partly_crystallised": false, "density_g_cm3": 4.331, "optical_permittivity_zz": 2.874, "gap_ev": {"r2scan": 4.278, "hse06": 5.348, "dielectric_dependent_pbe0": 7.049, "dielectric_dependent_pbe0_with_vibrations": 6.793}, "cations": {"Al": {"anions_around": 4.568, "median_bond_angstrom": 1.801}, "Er": {"anions_around": 6.444, "median_bond_angstrom": 2.263}}, "largest_force_left_ev_angstrom": 0.042, "structure_from_learned_potential": {"lattice_angstrom": [[11.222, 0.0, 0.0], [0.0, 11.222, 0.0], [0.0, 0.0, 11.222]], "sites_fractional": [["O", 0.0706, 0.8505, 0.5182], ["Al", 0.1571, 0.3244, 0.7281], ["O", 0.6985, 0.1499, 0.5672], ["O", 0.6018, 0.4791, 0.637], ["Al", 0.8988, 0.2605, 0.8178], ["O", 0.4391, 0.8565, 0.6312], ["Er", 0.8861, 0.7428, 0.5867], ["Er", 0.707, 0.7581, 0.8999], ["Al", 0.5037, 0.5329, 0.8497], ["O", 0.4368, 0.5172, 0.4886], ["O", 0.1368, 0.1814, 0.3582], ["Al", 0.7159, 0.4906, 0.745], ["O", 0.6987, 0.9005, 0.7444], ["Al", 0.9586, 0.2971, 0.0798], ["O", 0.2146, 0.0441, 0.9559], ["Er", 0.5046, 0.1646, 0.1159], ["Al", 0.1971, 0.7671, 0.4959], ["Al", 0.544, 0.9226, 0.7339], ["O", 0.8091, 0.3635, 0.2213], ["Al", 0.4374, 0.4967, 0.1287], ["O", 0.34, 0.0444, 0.4695], ["O", 0.1684, 0.2431, 0.5958], ["O", 0.301, 0.485, 0.208], ["O", 0.0605, 0.2411, 0.8357], ["O", 0.6313, 0.1999, 0.3428], ["Al", 0.6003, 0.5683, 0.4967], ["O", 0.1692, 0.996, 0.7077], ["O", 0.9841, 0.1014, 0.5472], ["Al", 0.8349, 0.9077, 0.2926], ["O", 0.3292, 0.8114, 0.4197], ["O", 0.9257, 0.3176, 0.6401], ["Al", 0.9355, 0.3864, 0.3281], ["O", 0.1064, 0.6041, 0.0648], ["O", 0.0608, 0.3951, 0.4376], ["O", 0.8366, 0.1326, 0.7423], ["O", 0.9363, 0.9103, 0.1756], ["O", 0.4656, 0.6497, 0.1649], ["Al", 0.6717, 0.7967, 0.4228], ["Al", 0.1875, 0.2047, 0.9451], ["O", 0.038, 0.4063, 0.1943], ["O", 0.9301, 0.5528, 0.341], ["Al", 0.7548, 0.1163, 0.9958], ["Al", 0.7865, 0.188, 0.2688], ["O", 0.9339, 0.8999, 0.7032], ["Al", 0.2784, 0.1107, 0.3394], ["Al", 0.0577, 0.2387, 0.4838], ["Er", 0.9055, 0.579, 0.1322], ["O", 0.2783, 0.8137, 0.8585], ["O", 0.4173, 0.9832, 0.0953], ["O", 0.0616, 0.8608, 0.9391], ["O", 0.8695, 0.2195, 0.9712], ["Al", 0.8518, 0.1896, 0.5733], ["O", 0.7123, 0.5828, 0.176], ["O", 0.6907, 0.694, 0.5455], ["Al", 0.0746, 0.503, 0.9178], ["Al", 0.9499, 0.4698, 0.6539], ["O", 0.5811, 0.9377, 0.4511], ["O", 0.1761, 0.6443, 0.3967], ["O", 0.6171, 0.7811, 0.0571], ["O", 0.4917, 0.0667, 0.7214], ["Al", 0.1733, 0.9353, 0.8501], ["Al", 0.1588, 0.734, 0.9727], ["O", 0.7617, 0.3508, 0.7928], ["Al", 0.0441, 0.9727, 0.6125], ["Al", 0.1699, 0.5822, 0.6982], ["O", 0.0374, 0.5873, 0.5826], ["O", 0.1981, 0.4132, 0.972], ["O", 0.2429, 0.7098, 0.6368], ["O", 0.4737, 0.3838, 0.803], ["Er", 0.6074, 0.2255, 0.7442], ["O", 0.9477, 0.4407, 0.9891], ["Er", 0.4931, 0.3214, 0.3994], ["O", 0.1335, 0.6348, 0.8469], ["Al", 0.9278, 0.874, 0.0262], ["Al", 0.1704, 0.4646, 0.1263], ["O", 0.5403, 0.3944, 0.1874], ["Er", 0.368, 0.6344, 0.343], ["O", 0.9337, 0.1837, 0.202], ["O", 0.0615, 0.4543, 0.7627], ["O", 0.4418, 0.2895, 0.5882], ["Al", 0.6788, 0.4479, 0.245], ["O", 0.1999, 0.0321, 0.2196], ["Al", 0.4234, 0.4474, 0.6419], ["Al", 0.6193, 0.7077, 0.2], ["O", 0.3588, 0.2509, 0.0206], ["Al", 0.664, 0.0757, 0.4345], ["O", 0.6514, 0.5741, 0.8637], ["Al", 0.3693, 0.7533, 0.7339], ["O", 0.244, 0.8129, 0.0847], ["O", 0.5613, 0.6879, 0.3674], ["O", 0.7929, 0.0466, 0.3494], ["O", 0.2611, 0.4532, 0.6786], ["Al", 0.3531, 0.3611, 0.9125], ["O", 0.4237, 0.6058, 0.7408], ["O", 0.7036, 0.8238, 0.2651], ["Al", 0.4266, 0.913, 0.4847], ["O", 0.7055, 0.1315, 0.1402], ["O", 0.885, 0.2603, 0.419], ["O", 0.3911, 0.1983, 0.2844], ["O", 0.8316, 0.8388, 0.437], ["Er", 0.3234, 0.1351, 0.6486], ["O", 0.6488, 0.4556, 0.3963], ["O", 0.5065, 0.8095, 0.8387], ["Al", 0.2611, 0.9713, 0.0923], ["O", 0.84, 0.5697, 0.6963], ["O", 0.1059, 0.2182, 0.0785], ["Al", 0.0809, 0.1396, 0.2141], ["O", 0.4163, 0.5061, 0.9762], ["O", 0.6214, 0.1462, 0.9221], ["O", 0.8711, 0.7283, 0.0062], ["Al", 0.0612, 0.549, 0.4279], ["O", 0.2761, 0.2548, 0.813], ["Er", 0.4333, 0.8053, 0.019], ["Al", 0.8263, 0.9833, 0.7783], ["O", 0.8262, 0.9707, 0.941]]}, "structure_after_r2scan": {"lattice_angstrom": [[11.222, -0.115, -0.177], [-0.115, 11.007, 0.131], [-0.177, 0.131, 11.204]], "sites_fractional": [["O", 0.0734, 0.8525, 0.5213], ["Al", 0.1537, 0.3223, 0.7265], ["O", 0.6974, 0.1667, 0.551], ["O", 0.6027, 0.4851, 0.6412], ["Al", 0.8935, 0.2595, 0.8114], ["O", 0.4558, 0.8613, 0.6416], ["Er", 0.8886, 0.7502, 0.5951], ["Er", 0.7101, 0.7643, 0.9124], ["Al", 0.5073, 0.5326, 0.8576], ["O", 0.4359, 0.5258, 0.4864], ["O", 0.1127, 0.1563, 0.3514], ["Al", 0.7174, 0.4954, 0.7544], ["O", 0.7107, 0.8815, 0.7395], ["Al", 0.9607, 0.2814, 0.065], ["O", 0.224, 0.0391, 0.9596], ["Er", 0.4846, 0.1706, 0.1482], ["Al", 0.2008, 0.771, 0.4991], ["Al", 0.5639, 0.9475, 0.7557], ["O", 0.7951, 0.3601, 0.2235], ["Al", 0.431, 0.503, 0.1316], ["O", 0.3324, 0.0473, 0.476], ["O", 0.1652, 0.2467, 0.5918], ["O", 0.2981, 0.491, 0.2121], ["O", 0.0569, 0.239, 0.8353], ["O", 0.609, 0.2004, 0.3218], ["Al", 0.6015, 0.5715, 0.4953], ["O", 0.1764, 0.9991, 0.711], ["O", 0.9835, 0.1011, 0.5492], ["Al", 0.8451, 0.9199, 0.3035], ["O", 0.3353, 0.8163, 0.4278], ["O", 0.9164, 0.3267, 0.6476], ["Al", 0.9409, 0.3761, 0.3164], ["O", 0.1017, 0.5959, 0.0653], ["O", 0.0789, 0.3926, 0.417], ["O", 0.8406, 0.1291, 0.7298], ["O", 0.9543, 0.9432, 0.1855], ["O", 0.468, 0.6561, 0.1637], ["Al", 0.678, 0.8052, 0.4253], ["Al", 0.1855, 0.1999, 0.9497], ["O", 0.0316, 0.3918, 0.1804], ["O", 0.9364, 0.5466, 0.3224], ["Al", 0.7431, 0.0995, 0.9754], ["Al", 0.7649, 0.1916, 0.2344], ["O", 0.946, 0.899, 0.7136], ["Al", 0.26, 0.1039, 0.3421], ["Al", 0.0575, 0.2356, 0.4732], ["Er", 0.8981, 0.5613, 0.1246], ["O", 0.2876, 0.8149, 0.8649], ["O", 0.4189, 0.9858, 0.1139], ["O", 0.0692, 0.857, 0.9494], ["O", 0.8595, 0.2071, 0.9604], ["Al", 0.8555, 0.1937, 0.571], ["O", 0.709, 0.5805, 0.1742], ["O", 0.7069, 0.6892, 0.5362], ["Al", 0.0754, 0.4975, 0.9183], ["Al", 0.9472, 0.4791, 0.659], ["O", 0.5808, 0.943, 0.4445], ["O", 0.1793, 0.649, 0.3988], ["O", 0.6237, 0.797, 0.067], ["O", 0.4899, 0.0756, 0.6937], ["Al", 0.1795, 0.9324, 0.8532], ["Al", 0.1656, 0.7275, 0.9805], ["O", 0.7513, 0.3464, 0.7951], ["Al", 0.0485, 0.974, 0.616], ["Al", 0.1774, 0.5841, 0.7042], ["O", 0.0293, 0.5885, 0.5732], ["O", 0.1935, 0.4008, 0.9799], ["O", 0.247, 0.7162, 0.6435], ["O", 0.4774, 0.3813, 0.8087], ["Er", 0.6044, 0.2331, 0.7144], ["O", 0.9426, 0.4309, 0.9749], ["Er", 0.4802, 0.3287, 0.4012], ["O", 0.1428, 0.6327, 0.8526], ["Al", 0.9396, 0.8769, 0.0365], ["Al", 0.1674, 0.4578, 0.1309], ["O", 0.5287, 0.3955, 0.1937], ["Er", 0.3671, 0.6477, 0.3402], ["O", 0.9171, 0.1845, 0.1928], ["O", 0.0682, 0.4578, 0.7599], ["O", 0.4427, 0.2977, 0.5887], ["Al", 0.6709, 0.4473, 0.2506], ["O", 0.1951, 0.0151, 0.223], ["Al", 0.4249, 0.4576, 0.6439], ["Al", 0.6267, 0.7108, 0.204], ["O", 0.357, 0.2452, 0.0256], ["Al", 0.6597, 0.0846, 0.4231], ["O", 0.656, 0.5766, 0.8736], ["Al", 0.381, 0.7619, 0.7413], ["O", 0.2551, 0.8015, 0.0932], ["O", 0.5635, 0.6963, 0.3649], ["O", 0.7781, 0.0582, 0.3287], ["O", 0.2651, 0.4551, 0.6801], ["Al", 0.3552, 0.3562, 0.9134], ["O", 0.431, 0.6099, 0.7451], ["O", 0.7299, 0.8149, 0.2719], ["Al", 0.4315, 0.922, 0.4979], ["O", 0.6771, 0.141, 0.1066], ["O", 0.8959, 0.2667, 0.4264], ["O", 0.3667, 0.2084, 0.2948], ["O", 0.8325, 0.8701, 0.4561], ["Er", 0.3186, 0.1397, 0.6486], ["O", 0.6419, 0.4534, 0.4008], ["O", 0.516, 0.8224, 0.8522], ["Al", 0.2632, 0.9639, 0.1003], ["O", 0.845, 0.578, 0.7129], ["O", 0.0924, 0.1867, 0.0743], ["Al", 0.0512, 0.0978, 0.2078], ["O", 0.4131, 0.5037, 0.9775], ["O", 0.6399, 0.0755, 0.8579], ["O", 0.8735, 0.7319, 0.03], ["Al", 0.0626, 0.5482, 0.4217], ["O", 0.273, 0.2523, 0.815], ["Er", 0.4412, 0.8159, 0.0259], ["Al", 0.8306, 0.979, 0.7772], ["O", 0.8339, 0.9607, 0.9429]]}, "run_times": ["r²SCAN and HSE06 on the channel's crystal in our DFT code (8 atoms): 227 s on 16 vCPUs (AMD EPYC).", "melt and quench of the insulator on the channel with PET-MAD, 10 runs (244 atoms): 983 to 1,603 s each on 16 vCPUs (AMD EPYC, Intel Xeon).", "r²SCAN relaxation of the stack in our DFT code, 10 runs (244 atoms): 220 to 540 s each on 16 vCPUs (AMD EPYC, Intel Xeon).", "melt, quench and vibrations of the glass with PET-MAD, on its energy's gradient, 6 runs (115 atoms): 2,101 to 4,535 s each on 4 vCPUs (AMD EPYC, Intel Xeon).", "r²SCAN relaxation of the glass in our DFT code, 6 runs (115 atoms): 203 to 601 s each on 16 vCPUs (AMD EPYC, Intel Xeon).", "levels of the glass in our DFT code, once with HSE06 and twice with dielectric-dependent PBE0, 6 runs (115 atoms): 159 to 315 s each on 16 vCPUs (AMD EPYC, Intel Xeon)."]}